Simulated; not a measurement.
{"formula": "TiV3N4", "space_group": "Pm-3m", "property": "dilute substitutional solute", "of": {"solute": "Al"}, "method": {"name": "r²SCAN supercell, relaxed in a fixed cell and corrected for its strain", "program": "dft", "known_error": "In pure non-magnetic metals, plain r²SCAN missed 22 measured heats of solution by 0.13 eV on average and up to 0.5, 32 changes of volume by 0.6 Å³ and up to 3.8, with transition metals' the worst, and 18 bindings with a vacancy by 0.07 eV and up to 0.2, and all three heats at saturation were 0.3 to 0.7 eV too high; no compound was checked; no magnet was checked in this functional."}, "notes": ["One atom of Al took the place of one of V or Ti or N in an antiferromagnetic supercell of 96 atoms that repeats every 10.2 Å, and the atoms were relaxed in the fixed cell. Each of four unlike sites was calculated.", "No site between the atoms was calculated. Each relaxation kept its starting symmetry, so a lower form with less would have been missed. Zero-point motion and the entropy of vibrations are left out.", "An element's sites are numbered in the order in which the structure lists them.", "The remaining notes are on the crystal's structure and ground state.", "r²SCAN can give a metal moments that are too large, or that the real one lacks, and can choose the wrong order."], "caution": "The crystal's structure or ground state is in some doubt; see the notes after the results.", "values": {"replaces": "V", "heat_of_solution_from_its_element_eV": -1.85, "chemical_potential_of_the_replaced_atom_for_that_heat_from_its_element_eV": -1.68, "heat_of_solution_at_saturation_eV": 0.38, "change_of_volume_Å3_per_solute_atom": -1.5}, "structure": {"cell": {"a": 4.18}, "sites": [["Ti", "1a", 0, 0, 0], ["V", "3c", 0, 0.5, 0.5], ["N", "1b", 0.5, 0.5, 0.5], ["N", "3d", 0.5, 0, 0]], "relaxed_in": "r²SCAN", "starting_structure": "an ordered model of a disordered alloy, made by putting other elements into a structure from the Materials Project or the Crystallography Open Database and relaxing it with the learned potential PET-OMat"}, "ground_state": {"method": "r²SCAN", "program": "dft", "energy_above_hull_meV_per_atom": 70, "magnetic_order": "antiferromagnetic"}, "notes_on_the_results": {"notes": ["Its heat of solution on V is −1.85 eV, counted from fcc Al (space group Fm-3m), so dissolving it gives off heat. That is for the growth of the host that favours the solute most, with a chemical potential, counted from the element at 0 K, of −1.68 eV for V, in equilibrium with N₂ gas at 1000 K and 1 bar and solid TiN from the Materials Project. It would be −1.51 eV on Ti, 5.76 eV on N1 and 6.55 eV on N2, in the growth that favours each. So those differences aren't site preferences. In a growth in which the host is poorest in V, the Al prefers the site of V to that of Ti by 0.34 eV. In a growth in which the host is poorest in Ti, the Al prefers the site of V to that of Ti by 0.34 eV. In a growth in which the host is poorest in N, the Al prefers the site of V to that of Ti by 0.34 eV. At saturation the heat on V is 0.38 eV, with chemical potentials, counted from the elements at 0 K, of −1.12 eV for Al and −0.57 eV for V, in equilibrium with solid TiN from the Materials Project and solid AlN from the Materials Project. The higher that is, the less dissolves. The host lies 70 meV per atom above its competing phases, which set the chemical potentials. Its own atoms' are on average that much higher, and one element's may be several times that, which would shift the heats.", "Relaxing moves the nearest atoms: 6 N by 0.07 Å inwards on average. By the cell's stress and the host's bulk modulus, each atom of Al would shrink the crystal by 1.5 Å³, or 17% of a mean atom's volume. The Al itself has next to no moment. The cell has a net moment of 1.57 μB.", "The remaining notes are on the crystal's structure and ground state.", "In its magnetic order, a distortion strains the crystal by up to 0.5%, which is averaged out in the structure that is given."]}, "run_times": {"this_property": ["Choice of a supercell: 2 s on 16 vCPUs (AMD EPYC).", "r²SCAN single point, 7 runs (spin-polarised): from 46 s (16 atoms, 1,080 k-points) to 12 min (96 atoms, 180 k-points) on 16 vCPUs (AMD EPYC), summing to 47 min.", "r²SCAN single point, 4 runs (96 atoms, 180 k-points, spin-polarised): 9.9 to 12 min each on 32 vCPUs (AMD EPYC), summing to 42 min.", "r²SCAN relaxation in a fixed cell, 8 runs (96 atoms, 3×3×3 k-mesh, spin-polarised): from 4.9 min (10 steps) to 23 min (18 steps) on 16 vCPUs (AMD EPYC), summing to 87 min.", "Together these used 58 vCPU-hours.", "Its runs, timed or not, include those on the perfect crystal, but not any shared ones behind its elements' energies and its competing phases."]}}